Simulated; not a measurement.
{"defect": "a vacancy of Ge", "place": "3.1 Å into the Si₀.₇₅Ge₀.₂₅ from interface 4, the lower (001) face of Si₀.₇₅Ge₀.₂₅ under SiO₂", "stack": "HfO₂/SiO₂ on Si₀.₇₅Ge₀.₂₅(001)", "series": ["the Ge vacancy in a stack of HfO₂/SiO₂ on Si₀.₇₅Ge₀.₂₅(001), by its depth at interface 4, the lower (001) face of Si₀.₇₅Ge₀.₂₅ under SiO₂"], "model": "The clean cell has 289 atoms and is 10.9 × 10.9 Å in the plane. It repeats 16 Å of Si₀.₇₅Ge₀.₂₅, 6 Å of amorphous SiO₂, 10 Å of amorphous HfO₂ and 6 Å of amorphous SiO₂, with no vacuum. The cell is a periodic stack of 16 Å of Si₀.₇₅Ge₀.₂₅(001), at Si's r²SCAN lattice in the plane, and 10 Å of amorphous HfO₂, of about 9.5 g/cm³, with 6 Å of amorphous SiO₂ between them on each side. The alloy is ordered, and its outermost plane on each face is all Si. The channel's two faces have 24 Si–O and 4 Si–H bonds, and 2 Si–Si between their own atoms. The film has just enough oxygen to close every shell. The learned potentials NEP89 and PET-MAD melted the film and cooled it over about 160 ps, with restraints that kept the faces' chosen bonds, the layers and a small dipole, and kept it from crystallising. It was chosen from several such quenches for a clean gap and a weak field in the channel, in r²SCAN, as HfO₂/SiO₂ on Si(001), whose elements were then changed. r²SCAN made and undid 12 defects in it, to let it settle, and relaxed its atoms and its period. A real interface has many local structures, and this is only one model.", "method": "Plane-wave PAW DFT in our DFT code, with waves that fade out about a cutoff of 510 eV and end at 561, the one k-point (¼, ¼, ¼) and 0.01 eV of Gaussian smearing. The meta-GGA r²SCAN and the screened hybrid HSE06 each relaxed all the atoms, at a fixed lattice. The learned potential PET-MAD, which knows no charge, relaxed 66 starts near this site and proposed 27 forms. Rough neutral single points, and then the relaxed states' orbitals, suggested which charges could be stable with the Fermi level between about -0.2 and 1.2 eV on HSE06's scale below. No charge past ±4 was tried, nor past ±2 in a cell that differs from the clean one only by an O atom or an added H. r²SCAN relaxed the likeliest forms, and some that were built by rule, with the charge +4, +3, +2, +1, 0, −1, −2, −3 or −4. In each charge that it held, it also relaxed any new form among the lowest two that another learned potential found from those forms and 32 or more distortions. That search had two rounds, whose starts and forms are counted together, repeats included. The second had more and other distortions, and handed up to twice as many forms to r²SCAN. HSE06 relaxed the lowest of them and further starts, with the charge +2, +1, 0, −1 or −2. Each charge's lowest state was then solved again, in every functional, with a free spin and a search for lower electronic states. A charge counts only if it stays at the defect. Its periodic images are removed by this study's own solution of Komsa and Pasquarello's model, with a Gaussian charge and a fitted dipole between layers of calculated permittivity, lined up at the far atoms. As a check, HSE06 relaxed each state again in a cell of twice the area, without that search. A layer's band edges are calculated apart, in the same functional on a k-mesh, and lined up by the potential at its inner atoms. They are the bulk material's, and lack a thin layer's confinement, though a monolayer's are those of the lone sheet. A crystal's have r²SCAN's shift from spin–orbit coupling, which nothing else has, and a glass's lie in the tails of its bands. No energy has vibrations or temperature.", "known_errors": "Against 10 measured levels of dangling bonds at Si and SiC under SiO₂, HSE06 was 0.58 eV off on average (28% of the gap). That failed our check, as it did no better between like cases than predicting no change. On Si its +1/0 levels were on average 0.31 eV too low (28%), and its 0/−1 levels 0.13 eV too high (12%). On SiC those of a C adatom over a second-layer C, which may not be the measured centre, were 2.01 eV too high (62%). Against 46 measured levels of main-group defects in bulk crystals, placed in the middle of such stacks' channels, HSE06 gave a value for 43, and was 0.13 eV off on average (7% of the gap). That missed our marks, but beat predicting no change between like cases. Against 24 measured levels of transition metals placed likewise, HSE06 was 0.18 eV off on average (13% of the gap). That passed our check. Against 9 measured levels in insulators, which are less surely assigned, HSE06 gave a value for 7, and was 0.54 eV off on average (8% of the insulator's calculated gap), mostly too low. That missed our marks, but beat predicting no change between like cases. Against 36 measured valence offsets at insulators, HSE06 was 0.73 eV off on average (36% of their size), mostly too low. That missed our marks, but beat predicting no change between like cases. HSE06's isotropic hyperfine couplings were a median of 22% from 9 measured ones. That missed our marks, but beat predicting no change between like cases. This stack's HSE06 barrier for holes from amorphous HfO₂ into amorphous SiO₂, as a mean over its interfaces, is 0.54 eV (53%) under the median of 2 laboratories' measurements. A 4×4 k-mesh moved r²SCAN's formation energies of seven defects by up to 0.03 eV (about 1%) in a stack on Si that is 12 Å wide, and a Si vacancy's by 0.18 eV (about 5%) in one of 11 Å. The search for forms had one round unless the method says two, and it can miss a lower one, above all in a glass. After one round, a harder search put some charge over 0.1 eV lower in r²SCAN in 18 of 70 random defects, by 0.55 eV on average (19% of those formation energies) and up to 1.3. After two, a third round did so in 8 of 50 others, by 0.47 eV on average (23% of those formation energies) and up to 1.0. A state with fewer than two unpaired electrons had our DFT code's light search for lower electronic states, and its standard one lowered none of 180 such states. In 139 defects, VASP's r²SCAN levels on the same structures differed by 0.02 eV on average (0.8% of the first layer's HSE06 gap).", "notes": ["A cell of twice the area moves HSE06's energy of charge +2 by +0.30 eV, +1 by +0.24 eV, 0 by +0.15 eV, −1 by +0.19 eV and −2 by +0.22 eV, so the values aren't converged to better than that.", "At a level outside the gap of Si₀.₇₅Ge₀.₂₅, one of the two charges would in time give its carrier to those bands. It stays at the defect here, since this thin cell's gap is wider or its own atoms hold it."], "conventions": "Edges, levels and orbitals count from each functional's own valence edge of Si₀.₇₅Ge₀.₂₅, where that layer comes nearest to the defect. A formation energy has the Fermi level there, and exchanges atoms with Ge. A solid element has its r²SCAN structure, a dense k-mesh, and no spin unless it's Cr, Mn, Fe, Co or Ni. Atoms keep their numbers in the clean stack. The near atoms' places count from the defect's centre, with z across the layers. Each is at its periodic image nearest that, so a bond may cross the cell's edge. An IAO charge is an atom's charge in our DFT code's intrinsic atomic orbitals. A distortion includes any shift of whole layers against each other, which so small a cell can exaggerate.", "the_site_in_the_clean_stack_in_HSE06": {"atoms": [{"atom": "Ge17", "bonds_angstrom": ["Si 2.363", "Si 2.410", "Ge 2.422", "Ge 2.432"], "bond_angles_degrees": [105.3, 106.6, 106.6, 108.3, 114.2, 115.2], "iao_charge": -0.04}], "distances_between_its_neighbours_angstrom": [3.84, 3.86, 3.88, 3.89, 4.01, 4.08]}, "band_edges_eV": {"HSE06": {"Si₀.₇₅Ge₀.₂₅": {"valence": 0.0, "conduction": 0.91}, "amorphous HfO₂": {"valence": -3.49, "conduction": 2.06}, "amorphous SiO₂": {"valence": -4.06, "conduction": 3.41}}, "HISS": {"Si₀.₇₅Ge₀.₂₅": {"valence": 0.0, "conduction": 1.17}, "amorphous HfO₂": {"valence": -3.93, "conduction": 2.43}, "amorphous SiO₂": {"valence": -4.6, "conduction": 3.94}}, "TASK": {"Si₀.₇₅Ge₀.₂₅": {"valence": 0.0, "conduction": 0.84}, "amorphous HfO₂": {"valence": -3.24, "conduction": 2.08}, "amorphous SiO₂": {"valence": -3.85, "conduction": 4.65}}, "r²SCAN": {"Si₀.₇₅Ge₀.₂₅": {"valence": 0.0, "conduction": 0.57}, "amorphous HfO₂": {"valence": -2.98, "conduction": 1.46}, "amorphous SiO₂": {"valence": -3.45, "conduction": 2.91}}, "G₀W₀ from HSE06, in the bulk crystal, on HSE06's scale, with no like correction to the defect's levels": {"known_error": "G₀W₀'s edges aren't shown to be better than the hybrids'. It has no vertex terms or vibrations, its gap of Si is 1.41 eV, or 26% over the 1.12 measured at room temperature, and a start from r²SCAN made seven crystals' gaps 6 to 15% narrower.", "Si₀.₇₅Ge₀.₂₅": {"valence": -0.55, "conduction": 0.63}}}, "lowest held charges as the Fermi level rises through the gap of Si₀.₇₅Ge₀.₂₅": {"HSE06": ["+1", "0", "−1", "−2"], "HISS": ["+1", "0", "−1", "−2"], "TASK": ["0", "−1", "−2"], "r²SCAN": ["0", "−1", "−2"]}, "charge_transition_levels": [{"charges": "+2/+1", "eV": {"HSE06": -0.21, "HISS": -0.22, "TASK": -0.48}, "against Si₀.₇₅Ge₀.₂₅": {"under the valence edge": ["HSE06", "HISS", "TASK"]}, "in_HSE06": {"both_charges_can_be_the_lowest": true, "note": "The two charges differ in their bonds, so the distortion and any relaxation energy include that rebonding, which may have a barrier.", "from the edges of Si₀.₇₅Ge₀.₂₅, eV": {"over_valence": -0.21, "under_conduction": 1.12}, "from the edges of amorphous HfO₂, eV": {"over_valence": 3.29, "under_conduction": 2.27}, "from the edges of amorphous SiO₂, eV": {"over_valence": 3.86, "under_conduction": 3.62}, "at the fixed atoms of charge +2": {"vertical_level_eV": 0.04, "relaxation_energy_eV": 0.25}, "eV in a cell of twice the area": -0.26}}, {"charges": "+1/0", "eV": {"HSE06": 0.03, "HISS": 0.33, "TASK": -0.17, "r²SCAN": -0.11}, "against Si₀.₇₅Ge₀.₂₅": {"in the gap": ["HSE06", "HISS"], "under the valence edge": ["TASK", "r²SCAN"]}, "in_HSE06": {"both_charges_can_be_the_lowest": true, "that without the shift of the whole Si₀.₇₅Ge₀.₂₅ against the rest": 5.9, "from the edges of Si₀.₇₅Ge₀.₂₅, eV": {"over_valence": 0.03, "under_conduction": 0.88}, "from the edges of amorphous HfO₂, eV": {"over_valence": 3.52, "under_conduction": 2.03}, "from the edges of amorphous SiO₂, eV": {"over_valence": 4.09, "under_conduction": 3.38}, "at the fixed atoms of charge +1": {"vertical_level_eV": 0.24, "relaxation_energy_eV": 0.21}, "eV in a cell of twice the area": -0.06}}, {"charges": "0/−1", "eV": {"HSE06": 0.37, "HISS": 0.51, "TASK": 0.27, "r²SCAN": 0.18}, "against Si₀.₇₅Ge₀.₂₅": {"in the gap": ["HSE06", "HISS", "TASK", "r²SCAN"]}, "in_HSE06": {"both_charges_can_be_the_lowest": true, "mass_weighted_distortion_angstrom_root_u": 4.5, "from the edges of Si₀.₇₅Ge₀.₂₅, eV": {"over_valence": 0.37, "under_conduction": 0.54}, "from the edges of amorphous HfO₂, eV": {"over_valence": 3.87, "under_conduction": 1.69}, "from the edges of amorphous SiO₂, eV": {"over_valence": 4.43, "under_conduction": 3.04}, "at the fixed atoms of charge 0": {"vertical_level_eV": 0.64, "relaxation_energy_eV": 0.26}, "at the fixed atoms of charge −1": {"vertical_level_eV": 0.22, "relaxation_energy_eV": 0.15}, "eV in a cell of twice the area": 0.41}}, {"charges": "−1/−2", "eV": {"HSE06": 0.66, "HISS": 1.02, "TASK": 0.63, "r²SCAN": 0.43}, "against Si₀.₇₅Ge₀.₂₅": {"in the gap": ["HSE06", "HISS", "TASK", "r²SCAN"]}, "in_HSE06": {"both_charges_can_be_the_lowest": true, "from the edges of Si₀.₇₅Ge₀.₂₅, eV": {"over_valence": 0.66, "under_conduction": 0.25}, "from the edges of amorphous HfO₂, eV": {"over_valence": 4.16, "under_conduction": 1.4}, "from the edges of amorphous SiO₂, eV": {"over_valence": 4.72, "under_conduction": 2.75}, "at the fixed atoms of charge −2": {"vertical_level_eV": 0.4, "relaxation_energy_eV": 0.27}, "eV in a cell of twice the area": 0.69}}], "U = E(q+1) + E(q−1) − 2E(q), in eV, by q": {"+1": {"HSE06": 0.23, "HISS": 0.55, "TASK": 0.31}, "0": {"HSE06": 0.34, "HISS": 0.18, "TASK": 0.44, "r²SCAN": 0.29}, "−1": {"HSE06": 0.29, "HISS": 0.51, "TASK": 0.36, "r²SCAN": 0.26}}, "charge_states": [{"charge": "+2", "formation_energy_eV": {"HSE06": 3.22, "HISS": 3.57}, "in_HSE06": {"net_spin_moment_mu_B": 0, "atoms": [{"atom": "Si27", "bonds_angstrom": {"Si24": 2.361, "Si38": 2.377, "Si35": 2.468, "Ge9": 2.695}, "bond_angles_degrees": [97.9, 98.5, 98.8, 101.3, 112.5, 146.9], "iao_charge": 0.01, "iao_charge_in_the_clean_stack": 0.02}, {"atom": "Si12", "bonds_angstrom": {"Si20": 2.223, "Si3": 2.335, "Si2": 2.382, "Ge15": 2.628}, "bond_angles_degrees": [63.1, 95.1, 112.6, 115.8, 127.7, 128.8], "iao_charge": 0.0, "iao_charge_in_the_clean_stack": -0.14}, {"atom": "Ge9", "bonds_angstrom": {"Si22": 2.397, "Si1": 2.431, "Si6": 2.452, "Si27": 2.695}, "bond_angles_degrees": [91.8, 94.5, 105.7, 108.4, 108.4, 138.0], "iao_charge": -0.18, "iao_charge_in_the_clean_stack": -0.17}, {"atom": "Ge26", "bonds_angstrom": {"Si34": 2.345, "Si33": 2.379, "Si18": 2.382}, "bond_angles_degrees": [111.7, 114.4, 116.3], "iao_charge": 0.05, "iao_charge_in_the_clean_stack": -0.07}], "distances_across_the_defect_angstrom": {"Si27–Ge9": 2.7, "Ge9–Ge26": 3.7, "Si27–Ge26": 3.83, "Si27–Si12": 4.79, "Si12–Ge9": 4.87, "Si12–Ge26": 4.9}, "new_bonds_angstrom": {"Ge9–Si27": 2.7, "Si12–Ge15": 2.63}, "largest_move_of_a_host_atom_angstrom": {"within 5 Å": 1.06, "beyond": 0.52}, "localised_orbitals": [{"eV": 0.06, "spin": "both", "filling": 0.0, "share_on_the_near_atoms": 0.56, "largest_shares": {"Ge26": 0.25, "Ge9": 0.05}}, {"eV": 0.37, "spin": "both", "filling": 0.0, "share_on_the_near_atoms": 0.52, "largest_shares": {"Si12": 0.2, "Ge23": 0.11, "Si20": 0.06, "Ge26": 0.06}}, {"eV": 0.93, "spin": "both", "filling": 0.0, "share_on_the_near_atoms": 0.56, "largest_shares": {"Si27": 0.17, "Ge9": 0.09, "Si35": 0.07, "Ge43": 0.05}}], "included_correction_for_periodic_images_eV": -0.34, "near_atoms_angstrom": {"Ge9": [-1.44, -1.07, -0.75], "Si27": [-1.43, 0.88, 1.12], "Ge26": [1.44, -1.62, 1.51], "O109": [1.26, -0.88, -2.58], "Si1": [0.07, -1.98, -2.42], "Si12": [2.25, 1.93, -1.77], "Si35": [-0.08, 2.39, 2.52], "Si24": [-2.64, 2.5, -0.1], "Si20": [2.75, 2.62, 0.29], "Si34": [2.66, -0.09, 2.81], "Si2": [2.72, -0.16, -2.8], "Si38": [-2.77, -0.2, 2.76], "Si18": [2.75, -2.81, -0.09], "Si22": [-2.68, -2.88, 0.22], "Si6": [-3.23, -0.6, -2.35], "Si33": [-0.04, -2.92, 2.84], "Si3": [0.53, 3.1, -2.83], "Ge15": [3.84, 4.01, -1.56]}}, "change of HSE06's formation energy in a cell of twice the area, eV": 0.3}, {"charge": "+1", "formation_energy_eV": {"HSE06": 3.02, "HISS": 3.35, "r²SCAN": 3.01}, "in_HSE06": {"net_spin_moment_mu_B": 1, "atoms": [{"atom": "Si27", "bonds_angstrom": {"Si24": 2.367, "Si38": 2.38, "Si35": 2.455, "Ge9": 2.721}, "bond_angles_degrees": [98.6, 99.0, 100.0, 101.2, 111.6, 145.1], "iao_charge": 0.02, "iao_charge_in_the_clean_stack": 0.02}, {"atom": "Si12", "bonds_angstrom": {"Si20": 2.291, "Si3": 2.311, "Si2": 2.348}, "bond_angles_degrees": [106.9, 110.2, 124.9], "iao_charge": -0.17, "iao_charge_in_the_clean_stack": -0.14}, {"atom": "Ge9", "bonds_angstrom": {"Si22": 2.406, "Si1": 2.467, "Si6": 2.468, "Si27": 2.721}, "bond_angles_degrees": [90.1, 93.8, 103.4, 104.1, 106.7, 145.4], "iao_charge": -0.21, "iao_charge_in_the_clean_stack": -0.17}, {"atom": "Ge26", "bonds_angstrom": {"Si34": 2.36, "Si18": 2.389, "Si33": 2.392}, "bond_angles_degrees": [110.5, 115.2, 115.8], "iao_charge": 0.06, "iao_charge_in_the_clean_stack": -0.07}], "distances_across_the_defect_angstrom": {"Si27–Ge9": 2.72, "Ge9–Ge26": 3.61, "Si27–Ge26": 3.83, "Si12–Ge9": 3.92, "Si27–Si12": 4.01, "Si12–Ge26": 4.16}, "new_bonds_angstrom": {"Ge9–Si27": 2.72}, "largest_move_of_a_host_atom_angstrom": {"within 5 Å": 0.63, "beyond": 0.24}, "hirshfeld_spins": {"Si12": 0.54}, "hyperfine_couplings_MHz": [{"atom": "Si12", "isotope": "Si-29", "isotropic": -201.5, "principal_values": [-335.9, -135.7, -132.9]}, {"atom": "Ge9", "isotope": "Ge-73", "isotropic": -29.3, "principal_values": [-30.7, -29.0, -28.1]}, {"atom": "Ge15", "isotope": "Ge-73", "isotropic": -23.1, "principal_values": [-27.4, -21.6, -20.3]}, {"atom": "Si2", "isotope": "Si-29", "isotropic": -12.8, "principal_values": [-20.9, -10.4, -7.1]}], "localised_orbitals": [{"eV": 0.24, "spin": "down", "filling": 0.0, "share_on_the_near_atoms": 0.61, "largest_shares": {"Ge26": 0.25, "Si12": 0.07, "Ge9": 0.06}}, {"eV": 0.32, "spin": "up", "filling": 0.0, "share_on_the_near_atoms": 0.62, "largest_shares": {"Ge26": 0.32, "Ge9": 0.05}}, {"eV": 0.62, "spin": "down", "filling": 0.0, "share_on_the_near_atoms": 0.71, "largest_shares": {"Si12": 0.36, "Ge26": 0.08}}], "included_correction_for_periodic_images_eV": -0.1, "near_atoms_angstrom": {"Ge9": [-1.32, -1.05, -0.78], "Si27": [-1.39, 0.91, 1.11], "Si12": [1.68, 1.4, -1.43], "Ge26": [1.47, -1.62, 1.44], "Si1": [0.06, -2.19, -2.48], "O109": [1.42, -1.39, -2.82], "Si35": [-0.04, 2.4, 2.52], "Si24": [-2.64, 2.52, -0.1], "Si2": [2.62, -0.29, -2.77], "Si34": [2.69, -0.08, 2.76], "Si22": [-2.6, -2.84, 0.19], "Si38": [-2.73, -0.19, 2.74], "Si20": [2.83, 2.64, 0.11], "Si18": [2.77, -2.85, -0.15], "Si6": [-3.16, -0.59, -2.35], "Si3": [0.48, 2.88, -2.73], "Si33": [0.0, -2.91, 2.81]}}, "change of HSE06's formation energy in a cell of twice the area, eV": 0.24, "higher_forms_without_the_electronic_search": {"r²SCAN": [{"eV_higher": 0.21, "net_spin_moment_mu_B": 1, "new_bonds_angstrom": {"Ge9–Si27": 2.73, "Si12–Ge15": 2.62}}]}}, {"charge": "0", "formation_energy_eV": {"HSE06": 3.05, "HISS": 3.68, "r²SCAN": 2.9}, "in_HSE06": {"net_spin_moment_mu_B": 0, "atoms": [{"atom": "Si27", "bonds_angstrom": {"Si24": 2.355, "Si38": 2.377, "Si35": 2.467, "Ge9": 2.706}, "bond_angles_degrees": [99.0, 99.0, 99.6, 100.7, 110.1, 146.2], "iao_charge": 0.05, "iao_charge_in_the_clean_stack": 0.02}, {"atom": "Si12", "bonds_angstrom": {"Si20": 2.317, "Si2": 2.368, "Si3": 2.392}, "bond_angles_degrees": [97.3, 100.5, 118.3], "iao_charge": -0.27, "iao_charge_in_the_clean_stack": -0.14}, {"atom": "Ge9", "bonds_angstrom": {"Si22": 2.398, "Si6": 2.451, "Si1": 2.474, "Si27": 2.706}, "bond_angles_degrees": [90.3, 94.2, 102.5, 105.2, 108.1, 143.9], "iao_charge": -0.22, "iao_charge_in_the_clean_stack": -0.17}, {"atom": "Ge26", "bonds_angstrom": {"Si34": 2.382, "Si18": 2.414, "Si33": 2.519}, "bond_angles_degrees": [100.5, 104.3, 113.3], "iao_charge": 0.0, "iao_charge_in_the_clean_stack": -0.07}], "distances_across_the_defect_angstrom": {"Si27–Ge9": 2.71, "Si12–Ge26": 3.26, "Ge9–Ge26": 3.42, "Si27–Ge26": 3.59, "Si12–Ge9": 3.61, "Si27–Si12": 3.64}, "new_bonds_angstrom": {"Ge9–Si27": 2.71}, "largest_move_of_a_host_atom_angstrom": {"within 5 Å": 0.59, "beyond": 0.27}, "localised_orbitals": [{"eV": 0.62, "spin": "both", "filling": 0.0, "share_on_the_near_atoms": 0.67, "largest_shares": {"Ge26": 0.23, "Si12": 0.14, "Si33": 0.06, "Si3": 0.04}}, {"eV": 1.2, "spin": "both", "filling": 0.0, "share_on_the_near_atoms": 0.57, "largest_shares": {"Si27": 0.19, "Ge9": 0.1, "Si35": 0.07, "Si1": 0.06}}], "included_correction_for_periodic_images_eV": 0.0, "near_atoms_angstrom": {"Ge9": [-1.38, -1.06, -0.8], "Si27": [-1.4, 0.9, 1.06], "Si12": [1.51, 1.09, -1.12], "Ge26": [1.44, -1.29, 1.11], "Si1": [0.03, -2.21, -2.47], "Si35": [-0.05, 2.39, 2.48], "O109": [1.4, -1.45, -2.86], "Si24": [-2.67, 2.51, -0.1], "Si3": [0.42, 2.66, -2.56], "Si2": [2.57, -0.3, -2.72], "Si33": [0.06, -2.74, 2.64], "Si20": [2.81, 2.61, 0.05], "Si34": [2.72, -0.07, 2.7], "Si38": [-2.75, -0.17, 2.71], "Si22": [-2.63, -2.86, 0.16], "Si18": [2.76, -2.86, -0.17], "Si6": [-3.2, -0.62, -2.38]}}, "change of HSE06's formation energy in a cell of twice the area, eV": 0.15, "higher_forms_without_the_electronic_search": {"r²SCAN": [{"eV_higher": 0.3, "net_spin_moment_mu_B": 0, "new_bonds_angstrom": {"Si12–Ge15": 2.65}}]}}, {"charge": "−1", "formation_energy_eV": {"HSE06": 3.42, "HISS": 4.19, "r²SCAN": 3.08}, "in_HSE06": {"net_spin_moment_mu_B": 1, "atoms": [{"atom": "Si27", "bonds_angstrom": {"Si24": 2.366, "Si38": 2.405, "Si35": 2.47, "Ge9": 2.652}, "bond_angles_degrees": [98.7, 98.9, 99.0, 99.0, 108.8, 149.2], "iao_charge": 0.08, "iao_charge_in_the_clean_stack": 0.02}, {"atom": "Si12", "bonds_angstrom": {"Si20": 2.316, "Si3": 2.317, "Si2": 2.356}, "bond_angles_degrees": [97.8, 101.9, 113.8], "iao_charge": -0.4, "iao_charge_in_the_clean_stack": -0.14}, {"atom": "Ge9", "bonds_angstrom": {"Si22": 2.414, "Si6": 2.457, "Si1": 2.46, "Si27": 2.652}, "bond_angles_degrees": [89.4, 95.5, 102.4, 105.6, 109.3, 142.4], "iao_charge": -0.19, "iao_charge_in_the_clean_stack": -0.17}, {"atom": "Ge26", "bonds_angstrom": {"Si34": 2.376, "Si18": 2.414, "Si33": 2.421}, "bond_angles_degrees": [104.8, 107.8, 108.5], "iao_charge": -0.11, "iao_charge_in_the_clean_stack": -0.07}], "distances_across_the_defect_angstrom": {"Si27–Ge9": 2.65, "Ge9–Ge26": 3.43, "Si27–Ge26": 3.5, "Si27–Si12": 3.51, "Si12–Ge9": 3.55, "Si12–Ge26": 3.62}, "new_bonds_angstrom": {"Ge9–Si27": 2.65}, "largest_move_of_a_host_atom_angstrom": {"within 5 Å": 0.61, "beyond": 0.28}, "hirshfeld_spins": {"Ge26": 0.36, "Si12": 0.06}, "hyperfine_couplings_MHz": [{"atom": "Ge26", "isotope": "Ge-73", "isotropic": -156.8, "principal_values": [-195.9, -137.6, -137.0]}, {"atom": "Si12", "isotope": "Si-29", "isotropic": -89.9, "principal_values": [-101.7, -84.7, -83.4]}, {"atom": "Si6", "isotope": "Si-29", "isotropic": -42.9, "principal_values": [-56.4, -36.5, -36.0]}, {"atom": "Ge9", "isotope": "Ge-73", "isotropic": -36.9, "principal_values": [-39.5, -36.6, -34.6]}], "localised_orbitals": [{"eV": -0.04, "spin": "up", "filling": 1.0, "share_on_the_near_atoms": 0.62, "largest_shares": {"Si12": 0.28, "Si2": 0.07, "Ge9": 0.05, "Si20": 0.04}}, {"eV": 0.04, "spin": "down", "filling": 1.0, "share_on_the_near_atoms": 0.65, "largest_shares": {"Si12": 0.29, "Si2": 0.06, "Ge9": 0.05, "Si20": 0.04}}, {"eV": 0.23, "spin": "up", "filling": 1.0, "share_on_the_near_atoms": 0.6, "largest_shares": {"Ge26": 0.23, "Si12": 0.08, "Si33": 0.04, "Ge9": 0.04}}, {"eV": 1.01, "spin": "down", "filling": 0.0, "share_on_the_near_atoms": 0.65, "largest_shares": {"Ge26": 0.26, "Ge9": 0.06, "Si12": 0.05, "Si33": 0.05}}, {"eV": 1.45, "spin": "up", "filling": 0.0, "share_on_the_near_atoms": 0.49, "largest_shares": {"Si27": 0.16, "Ge9": 0.08, "Si35": 0.07, "Ge43": 0.04}}, {"eV": 1.52, "spin": "down", "filling": 0.0, "share_on_the_near_atoms": 0.43, "largest_shares": {"Si27": 0.12, "Ge26": 0.06, "Ge9": 0.05, "Si35": 0.05}}], "included_correction_for_periodic_images_eV": -0.06, "near_atoms_angstrom": {"Si27": [-1.32, 0.87, 1.02], "Ge9": [-1.36, -1.04, -0.83], "Si12": [1.37, 1.19, -1.21], "Ge26": [1.32, -1.43, 1.28], "Si1": [0.05, -2.19, -2.48], "Si35": [-0.02, 2.37, 2.48], "O109": [1.42, -1.44, -2.91], "Si24": [-2.61, 2.49, -0.12], "Si2": [2.51, -0.22, -2.71], "Si20": [2.77, 2.58, 0.01], "Si38": [-2.69, -0.19, 2.68], "Si34": [2.7, -0.14, 2.72], "Si22": [-2.6, -2.86, 0.15], "Si3": [0.51, 2.8, -2.64], "Si18": [2.73, -2.83, -0.09], "Si33": [0.06, -2.87, 2.76], "Si6": [-3.23, -0.63, -2.37]}}, "change of HSE06's formation energy in a cell of twice the area, eV": 0.19, "higher_forms_without_the_electronic_search": {"r²SCAN": [{"eV_higher": 1.47, "net_spin_moment_mu_B": 1, "new_bonds_angstrom": {"Si1–Si2": 2.46, "Ge9–Si27": 2.55, "Ge9–O109": 1.79}, "broken_bonds_angstrom": {"Si1–Ge9": 3.25, "Si2–O109": 2.99}}]}}, {"charge": "−2", "formation_energy_eV": {"HSE06": 4.08, "HISS": 5.22, "r²SCAN": 3.51}, "in_HSE06": {"net_spin_moment_mu_B": 0, "atoms": [{"atom": "Si27", "bonds_angstrom": {"Si24": 2.458, "Si38": 2.462, "Si35": 2.499, "Ge9": 2.653}, "bond_angles_degrees": [93.2, 93.2, 94.4, 98.9, 99.3, 164.1], "iao_charge": 0.12, "iao_charge_in_the_clean_stack": 0.02}, {"atom": "Si12", "bonds_angstrom": {"Si3": 2.305, "Si20": 2.331, "Si2": 2.368}, "bond_angles_degrees": [98.0, 102.3, 112.6], "iao_charge": -0.4, "iao_charge_in_the_clean_stack": -0.14}, {"atom": "Ge9", "bonds_angstrom": {"Si22": 2.411, "Si1": 2.416, "Si6": 2.418, "Si27": 2.653}, "bond_angles_degrees": [90.6, 98.8, 102.7, 104.3, 117.3, 134.1], "iao_charge": -0.25, "iao_charge_in_the_clean_stack": -0.17}, {"atom": "Ge26", "bonds_angstrom": {"Si34": 2.386, "Si33": 2.423, "Si18": 2.507}, "bond_angles_degrees": [99.7, 100.1, 102.9], "iao_charge": -0.18, "iao_charge_in_the_clean_stack": -0.07}], "distances_across_the_defect_angstrom": {"Si27–Ge9": 2.65, "Si27–Ge26": 2.88, "Si27–Si12": 3.23, "Ge9–Ge26": 3.42, "Si12–Ge26": 3.54, "Si12–Ge9": 3.58}, "new_bonds_angstrom": {"Ge9–Si27": 2.65}, "largest_move_of_a_host_atom_angstrom": {"within 5 Å": 0.84, "beyond": 0.26}, "localised_orbitals": [{"eV": 0.23, "spin": "both", "filling": 1.0, "share_on_the_near_atoms": 0.66, "largest_shares": {"Si12": 0.27, "Ge9": 0.07, "Si2": 0.06, "Si20": 0.04}}, {"eV": 0.44, "spin": "both", "filling": 1.0, "share_on_the_near_atoms": 0.63, "largest_shares": {"Ge26": 0.15, "Ge9": 0.08, "Si12": 0.06, "Si27": 0.05}}], "included_correction_for_periodic_images_eV": -0.28, "near_atoms_angstrom": {"Si27": [-1.03, 0.71, 0.96], "Ge9": [-1.44, -1.07, -0.97], "Ge26": [1.09, -1.21, 1.33], "Si12": [1.3, 1.23, -1.23], "Si1": [0.01, -2.24, -2.51], "Si24": [-2.48, 2.39, -0.09], "Si35": [0.0, 2.37, 2.52], "O109": [1.36, -1.45, -2.96], "Si2": [2.44, -0.23, -2.71], "Si38": [-2.59, -0.18, 2.64], "Si18": [2.6, -2.7, -0.01], "Si20": [2.75, 2.55, 0.04], "Si34": [2.69, -0.16, 2.75], "Si22": [-2.61, -2.87, 0.12], "Si3": [0.53, 2.87, -2.65], "Si33": [0.07, -2.86, 2.79], "Si6": [-3.32, -0.69, -2.44]}}, "change of HSE06's formation energy in a cell of twice the area, eV": 0.22, "higher_forms_without_the_electronic_search": {"r²SCAN": [{"eV_higher": 1.7, "net_spin_moment_mu_B": 0, "new_bonds_angstrom": {"Si1–Si2": 2.48, "Ge9–Si27": 2.53, "Ge9–O109": 1.78}, "broken_bonds_angstrom": {"Si1–Ge9": 3.27, "Si2–O109": 3.05}}]}}], "charges_tried_and_not_held": {"r²SCAN": {"+4": "a hole lay in the stack's own filled states, wholly or in part", "+3": "a hole lay in the stack's own filled states, wholly or in part", "−3": "the charge or a change of bonds went elsewhere in the stack", "−4": "the charge or a change of bonds went elsewhere in the stack"}}, "agreement_of_the_functionals": {"formation_energies_of_one_sign": "5 of 5"}, "run_times": ["r²SCAN relaxation in our DFT code, 35 runs (288 to 289 atoms): 197 to 1,692 s each on 16 vCPUs (AMD EPYC, Intel Xeon, Intel Xeon 6975P-C).", "search of the defect's forms with the learned potential PET-MAD, 2 runs (288 atoms): 644 to 695 s each on 16 vCPUs (AMD EPYC).", "r²SCAN single point with a search for lower states in our DFT code, 9 runs (288 to 289 atoms): 242 to 2,104 s each on 32 vCPUs (AMD EPYC, AMD EPYC 9755, Intel Xeon).", "r²SCAN rough single points on the proposed forms in our DFT code, 7 runs (288 atoms): 52 to 262 s each on 16 vCPUs (AMD EPYC, Intel Xeon).", "r²SCAN relaxation in our DFT code, 25 runs (288 atoms): 216 to 1,933 s each on 32 vCPUs (AMD EPYC, AMD EPYC 9755, Intel Xeon).", "relaxations with a learned potential, and not DFT, 10 runs (288 atoms): 7 to 17 s each on one shared H100.", "HSE06 relaxation in our DFT code (289 atoms): 642 s on 32 vCPUs (AMD EPYC).", "HSE06 single point with a search for lower states in our DFT code (289 atoms): 87 s on one H200.", "HSE06 relaxation in our DFT code, 11 runs (288 to 578 atoms): 29 to 308 s each on one H100.", "HSE06 single point with a search for lower states in our DFT code, 11 runs (288 atoms): 68 to 216 s each on one H100.", "HISS single point with a search for lower states in our DFT code, 6 runs (288 to 289 atoms): 85 to 119 s each on one H100.", "TASK single point with a search for lower states in our DFT code, 2 runs (288 atoms): 35 to 39 s each on one H100.", "TASK single point with a search for lower states in our DFT code, 4 runs (288 to 289 atoms): 222 to 1,181 s each on 32 vCPUs (AMD EPYC, AMD EPYC 9755, Intel Xeon)."]}